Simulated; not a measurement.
{"formula": "Ag2CdSnSe2S2", "space_group": "Fmm2", "property": "point defect", "of": {"defect": "Al on Sn's site"}, "method": {"name": "HSE06 supercell at one k-point, with the atoms held where r²SCAN+rVV10 left them after a search in PBEsol, and corrected for its size", "program": "VASP 6.6.1, with our DFT code for the band gap and the permittivities, and pydefect 0.10.1 for the correction"}, "notes": ["Charges from +1 to −1 were calculated, in a supercell of 48 atoms whose images lie 11.1 Å apart. There, at one mean-value k-point, away from Γ, VASP relaxed nine defect structures with PBEsol, and then, with r²SCAN+rVV10, the best at each charge that the defect held. A relaxation stops, often at its first step in the second functional, once it is predicted to gain under 4 meV more in the first or 8 meV in the second, and that gain is counted. One that runs out of steps may have up to 50 meV left. The size correction (after Kumagai and Oba) uses a static permittivity of 9.5 to 10.8 by axis, from our DFT code's perturbation theory with r²SCAN. That functional gives this crystal a direct gap of only 0.35 eV, so the permittivity is a rough one, from a coarse k-mesh that avoids the points of high symmetry.", "Only the nearest neighbours are listed, so longer bonds may be left out.", "The remaining notes are on the crystal's structure and ground state.", "r²SCAN+rVV10 puts Cu's and Ag's filled d levels too high, so such a compound's gap is typically 0.6 to 1.1 eV too narrow, and can close."], "caution": "Some of these results are doubtful; see the notes after them.", "structure": {"cell": {"a": 8.147, "b": 8.372, "c": 12.096}, "sites": [["Ag", "8b", 0.25, 0.25, 0], ["Cd", "4a", 0, 0, 0.2307], ["Sn", "4a", 0, 0, 0.7364], ["Se", "8c", 0, 0.2445, 0.8604], ["S", "8d", 0.2376, 0, 0.6143]], "relaxed_in": "r²SCAN+rVV10", "starting_structure": "a calculated one from the Open Quantum Materials Database"}, "values": {"host_band_gap_eV": 0.91, "stable_charges": [0, -1], "transition_levels": [{"charges": "0/-1", "above_valence_band_eV": null, "below_conduction_band_eV": null}]}, "ground_state": {"method": "r²SCAN+rVV10", "program": "our DFT code", "energy_above_hull_meV_per_atom": 24, "magnetic_order": "none"}, "notes_on_the_results": {"notes": ["VASP then ran HSE06 on two of the defect's structures and on the perfect cell, with the atoms held. Those are the states that were stable in r²SCAN or might become so, and the hybrid hasn't tested any other charge. The valence-band top is the perfect cell's highest level, moved by r²SCAN's step from its k-point to the true top, and the gap of 0.9 eV is HSE06's by our DFT code. These values leave out spin–orbit coupling, which hardly changes the ground state's gap.", "A carrier is widely spread in the hybrid. In so small a cell its exchange with itself and the size correction then make its level too deep, so that isn't settled. In our tests such acceptors came out 0.15 to 0.35 eV deeper than measured.", "As the Fermi level rises through the gap, the defect's charge goes from 0 to −1. (0/−1) isn't settled, and came out 0.13 eV above the valence-band top and 0.78 eV below the conduction-band bottom. No positive state was found to be stable in the gap.", "Counting from the valence-band top, the study from r²SCAN+rVV10's energies, in the same gap, has (0/−1) shallow, about 0.046 eV from the valence-band top by a hydrogen-like model.", "At a charge of −1, it has 2 S at 2.26 Å and 2 Se at 2.39 Å, where Sn had 2 S at 2.43 Å and 2 Se at 2.54 Å. At a charge of 0, with one unpaired electron and 48% of the atoms' spin on six Se, it has 2 S at 2.26 Å and 2 Se at 2.40 Å, where Sn had 2 S at 2.43 Å and 2 Se at 2.54 Å.", "At a charge of 0 a carrier has a wide orbital, which in so small a cell gains up to 0.11 eV too much by exchange with itself, so it may be bound that much less."], "on_the_method": {"known_error": "Only two deep acceptors' levels were checked, which were 0.06 and 0.13 eV deeper than measured."}}, "run_times": {"this_property": ["Our DFT code, r²SCAN single point, 2 runs (8 atoms): 11 s (45 k-points) and 28 s (180 k-points) on 4 vCPUs (AMD EPYC).", "Our DFT code, r²SCAN single point with band energies, 3 runs (8 atoms, 128 k-points): from 12 s (bands at 4 k-points) to 45 s (bands at 110 k-points) on 4 vCPUs (AMD EPYC), summing to 77 s.", "Our DFT code, HSE06 single point with band energies (8 atoms, 75 k-points, bands at 1 k-point): 93 s on 16 vCPUs (AMD EPYC).", "Our DFT code, HSE06 single point (8 atoms, 75 k-points): 62 s on 16 vCPUs (AMD EPYC).", "Our DFT code, r²SCAN single point with band energies (8 atoms, 5×5×5 k-mesh, bands at 4 k-points): 15 s on 4 vCPUs (AMD EPYC).", "Our DFT code, r²SCAN DFPT permittivity and Born charges with their ground state (8 atoms, 45 k-points): 8.3 min on 4 vCPUs (AMD EPYC).", "Our DFT code, r²SCAN DFPT Γ-point phonons with their ground state (8 atoms, 45 k-points): 12 min on 16 vCPUs (AMD EPYC).", "pydefect, finite-size charge corrections, 9 runs: 2 to 3 s each on 4 vCPUs (AMD EPYC), summing to 19 s.", "Its runs, timed or not, include those on the perfect crystal, and the semilocal search for the defect's structures."]}}